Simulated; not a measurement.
{"formula": "MnIn2AlS6", "space_group": "C2/c", "property": "band gap and magnetic moments under pressure", "method": {"name": "r²SCAN, from cells of slightly less and more volume with the shape and atoms relaxed, at 0 K", "program": "dft", "known_error": "In our tests of r²SCAN on nine mostly stiff crystals without moments, the gap's dE/d ln V was on average 1.0 eV from the measured one and its dE/dP 7 meV per GPa, though a soft crystal's error per GPa can be many times that, and those tests say nothing of a magnet's slopes."}, "notes": ["The remaining notes are on the crystal's structure and ground state.", "r²SCAN can choose the wrong magnetic order, or give one to a crystal that really has none."], "caution": "Some of these results are doubtful; see the notes after them.", "structure": {"cell": {"a": 11.94, "b": 10.813, "c": 6.6, "beta": 95.35}, "sites": [["Mn", "4e", 0, 0.0855, 0.25], ["In", "8f", 0.1824, 0.4018, 0.2855], ["Al", "4e", 0, 0.7521, 0.25], ["S", "8f", 0.108, 0.0823, 0.6238], ["S", "8f", 0.1115, 0.2256, 0.0811], ["S", "8f", 0.1297, 0.3946, 0.6373]], "relaxed_in": "r²SCAN", "starting_structure": "a calculated one from the Alexandria database"}, "values": {"gap_slope_with_pressure_meV_per_GPa": 0.3, "gap_slope_with_log_volume_eV": -0.02, "least_direct_gap_slope_with_log_volume_eV": 0.32, "log_moment_slope_with_log_volume": 0.38, "hydrostatic_bulk_modulus_GPa": 69.1}, "ground_state": {"method": "r²SCAN", "program": "dft", "energy_above_hull_meV_per_atom": 84, "band_gap_eV": 0.69, "magnetic_order": "antiferromagnetic"}, "notes_on_the_results": {"notes": ["With 2% less and more volume (steps of 0.02 in ln V), and the shape and atoms relaxed, in the same magnetic order, the pressure changes by +1.43 and −1.33 GPa, which is a bulk modulus of 69.1 GPa. Each 1% of volume changes a by 0.40%, b by 0.24% and c by 0.37%, and the angles too.", "The r²SCAN gap changes by −2 meV when squeezed and by −3 meV when stretched, so dE/d ln V is −0.02 eV and dE/dP is 0.3 meV per GPa. The two sides differ, so that slope is rough.", "The least direct gap changes by −8 meV when squeezed and by +5 meV when stretched, so its dE/d ln V is 0.32 eV and its dE/dP is −4.6 meV per GPa.", "The integral of the spin density's size, which is 0.45 μB per atom, changes by −0.76% when squeezed and by +0.77% when stretched, so d ln m/d ln V is 0.38.", "A slope of under 1 eV in the volume is within the method's error, so even its sign is unsure.", "The remaining notes are on the crystal's structure and ground state.", "In its magnetic order, a distortion strains the crystal by up to 0.2%, which is averaged out in the structure that is given.", "Without a U, the gap in r²SCAN of a compound with moments on an open d shell can be several times too narrow."]}, "run_times": {"this_property": ["r²SCAN relaxation in a fixed cell, 9 runs (40 atoms, 48 k-points, spin-polarised): from 59 s (3 steps) to 1.7 min (6 steps) on 16 vCPUs (AMD EPYC), summing to 13 min.", "r²SCAN single point with band energies, 3 runs (40 atoms, 48 k-points, bands at 57 k-points, spin-polarised): 58 to 97 s each on 16 vCPUs (AMD EPYC), summing to 3.6 min.", "Together these used 4.4 vCPU-hours."]}}